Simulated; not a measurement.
{"title": "Bi dissolved in Ni₃Si", "series": ["Bi in silicides, on a metal's site", "Bi in silicides, on a non-metal's site", "Guests in Ni₃Si, on the Ni site", "Guests in Ni₃Si, on the Si site"], "method": "Plane-wave PAW DFT in our DFT code, in a neutral periodic cell of the ideal crystal, of fixed size, at 0 K, with no zero-point energy or spin–orbit coupling. The learned potential PET-MAD-S 1.6 proposed starting structures, and gives none of the values. r²SCAN relaxed them with quicker settings: a 2×2×2 k-mesh, a smearing of 0.2 eV, coarser grids, larger cores for a host's late metals, and plane waves that fade out around 390 eV. r²SCAN's energies are single points at those structures, on a 7×7×7 mesh (interpolated from a coarser one) with that cutoff at 510 eV and a search for lower electronic and magnetic states, and are extrapolated from a smearing of 0.1 eV to none. PBEsol, RPBE and optB86b-vdW gave single points on the coarse mesh, with spin only where r²SCAN has moments and with those structures stretched to each one's own lattice, and take r²SCAN's correction for the mesh.", "definitions": "A solution energy is that of putting one guest atom in the crystal, and is positive where that costs energy. The guest comes from rhombohedral Bi. A removed host atom goes to a reservoir at either of two limits. Each is where the host meets that pure element (face-centred cubic Ni; diamond-cubic Si) or, if that comes first, where the other element's vacancies cost nothing. Each method has its own limits, which are named as in r²SCAN. These are outer bounds, which ignore antisites, the host's other compounds and any that the guest would form. A relaxation volume is by how much the defect would swell a free crystal, from the cell's pressure. The strain energy is roughly what that swelling would take off the solution energy, and hasn't been taken off. A route's highest saddle includes the making of any vacancy, and so is its activation energy in equilibrium, along its easiest direction. Routes and sites that aren't listed aren't compared, and may be lower.", "known_errors": "These solution energies haven't been checked against measurements. In compounds, activation energies were on average 51% off the measured ones, and 9 of 10 were too high. That misses our mark for the values. In tests, a final mesh 1.6 times as dense moved 9 solution energies by 0.03 eV on average (0.9% of their size, and 0.06 eV at most). Cells of twice the size moved 15 solution energies by 0.05 eV on average (1.4% of their size, and 0.19 eV at most). VASP in our DFT code's place moved 9 solution energies by 0.01 eV on average (0.3% of their size, and 0.03 eV at most).", "doubts": ["Some of these results are doubtful; see the notes after them."], "host": {"name": "Ni₃Si", "structure": "Cu₃Au type", "space_group": "Pm-3m (221)", "r²SCAN lattice constants, Å": [3.464, 3.464, 3.464], "r²SCAN bulk modulus, GPa": 240, "supercell": "108 sites, at least 10.39 Å from their images", "formation energy, eV per atom": {"r²SCAN": -0.43, "PBEsol": -0.53, "RPBE": -0.43, "optB86b-vdW": -0.45}, "r²SCAN mean Bader charges, e": {"Ni": -0.16, "Si": 0.47}, "r²SCAN chemical potentials, in eV from the pure elements'": {"Ni-rich": {"Ni": 0.0, "Si": -1.74}, "Si-rich": {"Ni": -0.58, "Si": 0.0}}}, "sites": {"on the Ni site": {"solution energy, eV": {"against pure Ni": {"r²SCAN": 4.36, "PBEsol": 4.03, "RPBE": 3.89, "optB86b-vdW": 3.92}, "Ni-rich": {"r²SCAN": 4.36, "PBEsol": 4.03, "RPBE": 3.89, "optB86b-vdW": 3.92}, "Si-rich": {"r²SCAN": 3.78, "PBEsol": 3.33, "RPBE": 3.32, "optB86b-vdW": 3.32}}, "agreement": "r²SCAN, PBEsol, RPBE and optB86b-vdW put its value against pure Ni from 3.89 to 4.36 eV, a spread of 11% of r²SCAN's value.", "in r²SCAN": {"guest's nearest atoms' distances, Å": {"Ni": [2.53, 2.53, 2.53, 2.53, 2.53, 2.53, 2.53, 2.53], "Si": [2.76, 2.76, 2.76, 2.76]}, "guest's Bader charge, e": 0.27, "guest's Bader volume, Å³": 16.4, "guest's moment, μB": 0.0, "relaxation volume, Å³": 16.4, "those distances in the perfect crystal, Å": {"Si": [2.45, 2.45, 2.45, 2.45], "Ni": [2.45, 2.45, 2.45, 2.45, 2.45, 2.45, 2.45, 2.45]}, "guest's distance from the site, Å": 0.0, "largest move of a host atom, Å": 0.31, "strain energy of the fixed cell, eV": 0.18, "atoms around the guest (x y z from it, Å)": "Ni -1.78 0.00 1.80; Ni 0.00 1.78 1.80; Ni -1.78 0.00 -1.80; Ni 1.78 0.00 1.80; Ni 0.00 -1.78 1.80; Ni 0.00 1.78 -1.80; Ni 0.00 -1.78 -1.80; Ni 1.78 0.00 -1.80; Si -1.95 1.95 0.00; Si -1.95 -1.95 0.00; Si 1.95 1.95 0.00; Si 1.95 -1.95 0.00; Ni -3.43 0.00 0.00; Ni 0.00 3.43 0.00; Ni 3.43 0.00 0.00; Ni 0.00 -3.43 0.00; Ni 0.00 0.00 3.49; Ni 0.00 0.00 -3.49"}}, "on the Si site": {"solution energy, eV": {"against pure Si": {"r²SCAN": 3.46, "PBEsol": 3.35, "RPBE": 3.13, "optB86b-vdW": 3.1}, "Ni-rich": {"r²SCAN": 1.72, "PBEsol": 1.24, "RPBE": 1.42, "optB86b-vdW": 1.29}, "Si-rich": {"r²SCAN": 3.46, "PBEsol": 3.35, "RPBE": 3.13, "optB86b-vdW": 3.1}}, "agreement": "r²SCAN, PBEsol, RPBE and optB86b-vdW put its value against pure Si from 3.10 to 3.46 eV, a spread of 10% of r²SCAN's value.", "in r²SCAN": {"guest's nearest atoms' distances, Å": {"Ni": [2.57, 2.57, 2.57, 2.57, 2.57, 2.57, 2.57, 2.57, 2.57, 2.57, 2.57, 2.57]}, "guest's Bader charge, e": 0.43, "guest's Bader volume, Å³": 15.8, "guest's moment, μB": 0.0, "relaxation volume, Å³": 12.6, "those distances in the perfect crystal, Å": {"Ni": [2.45, 2.45, 2.45, 2.45, 2.45, 2.45, 2.45, 2.45, 2.45, 2.45, 2.45, 2.45]}, "guest's distance from the site, Å": 0.0, "largest move of a host atom, Å": 0.12, "strain energy of the fixed cell, eV": 0.11, "atoms around the guest (x y z from it, Å)": "Ni -1.82 -1.82 0.00; Ni 0.00 1.82 1.82; Ni 0.00 -1.82 1.82; Ni -1.82 0.00 1.82; Ni 1.82 -1.82 0.00; Ni 1.82 0.00 1.82; Ni -1.82 1.82 0.00; Ni -1.82 0.00 -1.82; Ni 1.82 1.82 0.00; Ni 0.00 -1.82 -1.82; Ni 1.82 0.00 -1.82; Ni 0.00 1.82 -1.82; Si 0.00 0.00 3.48; Si 0.00 -3.48 0.00; Si -3.48 0.00 0.00; Si 0.00 3.48 0.00; Si 3.48 0.00 0.00; Si 0.00 0.00 -3.48"}}}, "compared": {"Ni-rich": {"lowest of these sites": {"r²SCAN": "Si site", "PBEsol": "Si site", "RPBE": "Si site", "optB86b-vdW": "Si site"}, "each route's highest saddle over the guest on its lowest site, eV": {"by Ni vacancies": {"r²SCAN": 4.79, "PBEsol": 5.09, "RPBE": 4.36, "optB86b-vdW": 4.69}}}, "Si-rich": {"lowest of these sites": {"r²SCAN": "Si site", "PBEsol": "Ni site", "RPBE": "Si site", "optB86b-vdW": "Si site"}, "each route's highest saddle over the guest on its lowest site, or in a pair with a vacancy where that lies lower, eV": {"by Ni vacancies": {"r²SCAN": 2.49, "PBEsol": 2.34, "RPBE": 2.1, "optB86b-vdW": 2.19}}, "such a pair's depth under the lowest site, with its vacancy paid for and with no clusters, eV": {"on Ni sites": {"r²SCAN": 0.6, "PBEsol": 0.76, "RPBE": 0.58, "optB86b-vdW": 0.51}}}}, "notes_on_the_results": {"doubts": ["The route by Ni vacancies has doubts, which its own record lists."]}, "run_times": ["r²SCAN relaxation of the perfect supercell, in our DFT code (108 atoms): 38 s on 16 vCPUs (AMD EPYC).", "r²SCAN single points at the full cutoff, on the fine mesh with a search for lower electronic states, and on the coarse mesh, in our DFT code, 3 runs (108 atoms): 42 to 80 s each on one H100.", "single points in PBEsol, RPBE, optB86b-vdW, in our DFT code, 3 runs (108 atoms): 12 to 28 s each on one H100.", "relaxations of a reference crystal or molecule in each functional, in our DFT code, 8 runs (1 to 8 atoms): 6 to 62 s each on 8 vCPUs (AMD EPYC).", "a search for single sites' forms with the learned potential PET-MAD-S 1.6, which only proposes structures, 2 runs (108 atoms): 59 to 67 s each on 4 vCPUs (Intel Xeon).", "r²SCAN relaxations of one site, in our DFT code, 2 runs (108 atoms): 58 to 69 s each on 8 vCPUs (AMD EPYC 9755)."]}